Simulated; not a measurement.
{"formula": "Ag2WO4", "space_group": "Pnnm", "property": "the gap and the moments in a hybrid functional", "method": {"name": "a hybrid functional, starting from the crystal as relaxed in r²SCAN", "program": "dft", "settings": {"hybrid": "r2SCANh"}, "run_in": "r²SCANh", "as_run": ["The DFT code calculated the crystal as relaxed in r²SCAN, with no atom moved, in r²SCANh, which has 10% exact exchange at every range, with the rest of exchange and correlation from r²SCAN."], "in_general": "Bands and any moments are made self-consistent in the hybrid from the ground state's magnetic order, with atoms held and without spin–orbit coupling. The less a crystal screens, the more exact exchange it needs. In our tests against 125 nonmagnetic solids' measured gaps, HSE06 was mostly nearer where PBE0 gave under 5 eV, which averaged 0.5 too wide. PBE0 was nearer above. Beyond 6.5 eV both fell short. The DFT code gives the levels and the moments, and our own scripts find the band edges among them."}, "notes": ["The DFT code calculated the crystal as relaxed in r²SCAN, with no atom moved, in r²SCANh, which has 10% exact exchange at every range, with the rest of exchange and correlation from r²SCAN."], "values": {"band_gap_by_r²SCANh_in_eV": 2.67}, "structure": {"cell": {"a": 6.169, "b": 10.136, "c": 12.125}, "sites": [["Ag", "2a", 0, 0, 0], ["Ag", "2c", 0, 0.5, 0], ["Ag", "4e", 0, 0, 0.2818], ["Ag", "8h", 0.0117, 0.2456, 0.1491], ["W", "4f", 0, 0.5, 0.3558], ["W", "4g", 0.4858, 0.7262, 0], ["O", "4g", 0.2961, 0.3896, 0], ["O", "4g", 0.3391, 0.916, 0], ["O", "8h", 0.1655, 0.6535, 0.3896], ["O", "8h", 0.1823, 0.1748, 0.3867], ["O", "8h", 0.1857, 0.4228, 0.2637]], "relaxed_in": "r²SCAN", "starting_structure": "a calculated one from the Materials Project"}, "notes_on_the_results": {"notes": ["Band gap (r²SCANh): 2.67 eV, indirect, from a point near k = (0, 0.26, 0) to the zone-boundary point k = (0, 0.5, 0). At their nearest, the two edges' k-points lie 0.15 Å⁻¹ apart. The least direct gap is 2.69 eV, at a point near k = (0, 0.39, 0). r²SCAN's own gap is 1.87 eV, and its least direct gap is 1.89 eV. Here k is in the reciprocal axes of the conventional cell."]}, "run_times": {"this_calculation": ["r²SCANh single point with band energies (56 atoms, 8 k-points, bands at 6 k-points): 77 s on 32 vCPUs (Intel Xeon)."]}}